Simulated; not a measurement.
{"formula": "BaSrCa2Pd", "space_group": "P4/mmm", "property": "Bader charges", "method": {"name": "r²SCAN, with Bader's analysis of the density", "program": "our DFT code", "known_error": "In our tests on over 100 crystals, our DFT code's and VASP's mean charges of an element differed by 0.01 e in the median, and by about 0.3 e at most, in perchlorates, where our DFT code's match a calculation with all the electrons."}, "notes": ["A Bader charge is not an oxidation state: in a salt it's usually smaller, and in an alloy it also counts how the atoms share the space.", "Our own script averages the atoms' charges, and gives any maximum of the density on a bond between two like atoms of a non-metal or metalloid to those atoms.", "Electrons between the atoms, as in an electride, count as an atom's unless the density has a maximum there."], "values": {"mean_charges_e": {"Ba": 0.84, "Sr": -0.04, "Ca": 0.91, "Pd": -2.62}, "mean_basin_volumes_Å3": {"Ba": 38.0, "Sr": 57.9, "Ca": 28.2, "Pd": 59.7}}, "structure": {"cell": {"a": 5.852, "c": 6.188}, "sites": [["Ba", "1a", 0, 0, 0], ["Sr", "1c", 0.5, 0.5, 0], ["Ca", "2e", 0, 0.5, 0.5], ["Pd", "1b", 0, 0, 0.5]], "relaxed_in": "r²SCAN", "starting_structure": "a calculated one from the Alexandria database"}, "ground_state": {"method": "r²SCAN", "program": "our DFT code", "energy_above_hull_meV_per_atom": 58, "magnetic_order": "none"}, "run_times": {"this_property": ["Our DFT code, r²SCAN single point with Bader charges (5 atoms, 400 k-points): 23 s on 4 vCPUs (Intel Xeon)."]}}